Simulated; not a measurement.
{"formula": "Y6OsO12", "space_group": "R-3", "property": "effective masses", "method": {"name": "r²SCAN without spin–orbit coupling or phonons, as the bare bands' conductivity masses, averaged over each edge's carriers at 300 K", "program": "The DFT code and BoltzTraP2 26.3.1"}, "notes": ["A carrier's mass is the harmonic mean over directions.", "The distance to the next band is the least at one k-point, among the states within 0.1 eV of the edge.", "The masses are averaged over magnetic domains.", "Spin–orbit coupling on its heavy atoms can change the masses markedly.", "The moments are held in their order, which a real crystal may have lost at 300 K. Another order, even of nearly the same energy, can halve or double a heavy mass.", "Values are capped at 50 mₑ. A heavier mass is only rough, and the interpolation's noise can make it far too light.", "The remaining notes are on the crystal's structure and ground state.", "The magnetic orders were compared without spin–orbit coupling, which is strong on Os, and can change which is lowest.", "r²SCAN can choose the wrong magnetic order, or give one to a crystal that really has none."], "caution": "Some of these results are doubtful; see the notes after them.", "structure": {"cell": {"a": 9.76, "c": 9.317}, "sites": [["Y", "18f", 0.0424, 0.2544, 0.6444], ["Os", "3a", 0, 0, 0], ["O", "18f", 0.0322, 0.2239, 0.4007], ["O", "18f", 0.0396, 0.1843, 0.8892]], "relaxed_in": "r²SCAN", "starting_structure": "a calculated one from the Open Quantum Materials Database"}, "values": {"electron_mass_mₑ": 6.7, "electron_masses_by_direction_mₑ": {"in the ab plane": 6.5, "along c": 7.2}, "electron_density_of_states_mass_mₑ": 5.3, "effective_density_of_conduction_states_at_300_K_per_cm3": 3e+20, "distance_to_the_next_conduction_band_of_its_spin_eV": 0.59, "hole_mass_mₑ": "over 50", "hole_masses_by_direction_mₑ": {"in the ab plane": "over 50", "along c": "over 50"}, "hole_density_of_states_mass_mₑ": 16, "effective_density_of_valence_states_at_300_K_per_cm3": 1.5e+21, "distance_to_the_next_valence_band_of_its_spin_eV": 0.08}, "ground_state": {"method": "r²SCAN", "program": "dft", "energy_above_hull_meV_per_atom": 0, "magnetic_order": "antiferromagnetic", "kind_of_order_is_decided_in_this_method": false}, "notes_on_the_results": {"notes": ["Holes: 51 mₑ in the ab plane and 77 along c, with a harmonic mean of 57. Their density-of-states mass, with all bands and valleys, is 15.6 mₑ. At the edge's own wavevector, the next band of its spin lies 0.15 eV lower. Among the states within 0.1 eV of the edge, that vertical distance falls to about 0.08 eV.", "The gap of these bands, 0.32 eV, is well under HSE06's, 1.51, but HSE06 can overstate the gaps of such compounds, so either may be the nearer.", "The real crystal may be a metal, without these band edges.", "The magnetic cell is twice as large as the crystal's primitive cell. That folds the bands, so the next band can be the same one, brought from another wavevector.", "The remaining notes are on the crystal's structure and ground state.", "The magnetic order is undecided, since the lowest states are too close to rank with confidence.", "A distortion to a lower symmetry strains the crystal by up to 0.7% and shifts atoms by up to 0.05 Å, which is averaged out in the structure that is given.", "The ground state's band edges weren't searched for again with spin–orbit coupling, so its gap with that may be too wide.", "Without a U, the gap in r²SCAN of a compound with moments on an open d shell can be several times too narrow."], "on_the_method": {"known_error": "We have no test on magnets or on bands as narrow as its electrons' and holes', whose masses depend strongly on the functional, and whose real carriers often hop as small polarons."}}, "run_times": {"this_property": ["r²SCAN single point with band energies, 5 runs (38 atoms, 100 k-points, spin-polarised): from 24 s (bands at 1 k-point) to 5.2 min (bands at 320 k-points) on 16 vCPUs, summing to 14 min.", "BoltzTraP2, band interpolation and Boltzmann transport (38 atoms, 6 bands, 177 irreducible k-points): 4 s on 4 vCPUs (AMD EPYC).", "Together these used 3.8 vCPU-hours."]}}